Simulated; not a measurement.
{"material": "Zn(0001) on RuB₂(210) (ruthenium diboride structure)", "family": "metal films on borides", "design": {"metal": "Zn(0001)", "substrate": "RuB2(210)"}, "interface": "Zn(0001) on RuB₂(210) (ruthenium diboride structure)", "metal_structure": "hcp", "model": "A clean film on a clean face, at 0 K. It is strained to a common cell with at least six of its atoms to a layer, and never to a smaller one or a multiple of that, even where the two lattices match, so it usually meets the face at many different sites. The work of adhesion is the work to part them, or twice the metal's surface energy if that is less. The contact angle follows from it by the Young–Dupré equation.", "method": "r²SCAN+rVV10 with PAW at 450 eV, in the DFT code. The learned potential PET-MAD searched for the face's reconstruction and the film's placing, and DFT relaxed the lowest that it found, with the ceramic's lower half held and the film's outer layers rigid. There is no dipole correction. The metal's surface energy is for the film's own strain, by r²SCAN+rVV10, with its own PAW datasets and a smooth cutoff centred on 360 eV. The crystal was strained in the plane as the film is, and its planes' spacing was relaxed. A slab of eight such planes, with one cell in the plane and so no room to reconstruct, was relaxed along its normal, and counted from that crystal. Left free, its planes had moved sideways by under 0.5 Å. With no strain that method gives 0.58 J/m², against 0.58 at 450 eV in the DFT code. Each material's crystal, the ceramic's surface energy and an insulator's band edges were calculated once beforehand, and aren't among this design's timed runs. The crystals and edges are from the DFT code, and a surface energy whose method isn't given above is from the DFT code.", "check_against_measurements": {"summary": "The work of adhesion was compared with published wetting, mostly read at second hand (Samsonov 1973, Passerone 2006 and 2007, and others). Nearly all is of liquid drops, whose works were divided by 0.78, the median ratio of the liquids' measured tensions to the calculated surface energies. On 18 pairs, changes were 1.21 J/m² off, against 1.36 for predicting none. All 18 were calculated to wet fully, though 13 were measured at over 90°, perhaps on oxidised faces. Each value is then twice the metal's surface energy, whatever the substrate. With one disputed pair, Cu on TiB₂, the method is no better than predicting no change. The height is unchecked. Those pairs are all on TiB₂, ZrB₂ and HfB₂, so the other borides are unchecked, as are films of Sb, Bi and compounds.", "properties": {"work of adhesion": {"bar": "missed, with an error in a change of 1.21 J/m² where at most 0.45 was allowed, and 55% of signs right where 80% were needed", "least_change_taken_as_resolved": "1.3 J/m²"}}}, "caution": "Some of these results are doubtful; see the notes after them.", "work_of_adhesion_J_per_m2": 1.57, "work_to_part_J_per_m2": 2.35, "work_to_part_before_sides_relax_J_per_m2": 3.04, "work_to_part_by_PET_MAD_J_per_m2": 2.04, "given_back_as_sides_relax_J_per_m2": {"film": 0.51, "ceramic": 0.18}, "contact_angle_degrees": 0, "metal_surface_energy_J_per_m2": 0.79, "ceramic_surface_energy_mean_of_both_faces_J_per_m2": 2.87, "first_layer_above_highest_ceramic_atom_angstrom": 1.22, "first_layer_to_nearest_ceramic_atom": {"Zn–B": {"least_angstrom": 2.18, "mean_angstrom": 2.35, "film_atoms": 12, "film_atoms_near_the_least": 11, "near_means_within_angstrom": 0.35}, "Zn–Ru": {"least_angstrom": 2.53, "mean_angstrom": 2.74, "film_atoms": 12, "film_atoms_near_the_least": 11, "near_means_within_angstrom": 0.35}}, "in_the_top_angstrom_of_a_cell_of_the_bare_face": "4 B and 2 Ru", "area_angstrom2": 78.3, "film_principal_strains": [0.0698, 0.0276], "angle_as_laid_between_film_shortest_in_plane_bond_and_face_shortest_repeat_degrees": 0.0, "k_mesh": [3, 3, 1], "crystals": ["RuB₂ is indexed in Pmmn, with a = 2.862 Å, b = 4.634 Å, c = 4.035 Å, as DFT relaxed it. It started from the Crystallography Open Database's entry 1510818, which PET-MAD relaxed first."], "structure_relaxed_by_PET_MAD": {"cell_angstrom": [[0.0, 8.07, 0.0], [-9.7, 0.0, 0.0], [0.0, 0.0, 27.195]], "elements": ["B", "B", "Ru", "Ru", "B", "B", "B", "B", "Ru", "Ru", "B", "B", "B", "B", "Ru", "Ru", "B", "B", "B", "B", "Ru", "Ru", "B", "B", "B", "B", "Ru", "Ru", "B", "B", "B", "B", "Ru", "Ru", "B", "B", "B", "B", "Ru", "Ru", "B", "B", "B", "B", "Ru", "Ru", "B", "B", "B", "B", "Ru", "Ru", "B", "B", "B", "B", "Ru", "Ru", "B", "B", "B", "B", "Ru", "Ru", "B", "B", "B", "B", "Ru", "Ru", "B", "B", "Zn", "Zn", "Zn", "Zn", "Zn", "Zn", "Zn", "Zn", "Zn", "Zn", "Zn", "Zn", "Zn", "Zn", "Zn", "Zn", "Zn", "Zn", "Zn", "Zn", "Zn", "Zn", "Zn", "Zn", "Zn", "Zn", "Zn", "Zn", "Zn", "Zn", "Zn", "Zn", "Zn", "Zn", "Zn", "Zn", "Zn", "Zn", "Zn", "Zn", "Zn", "Zn", "Zn", "Zn", "Zn", "Zn", "Zn", "Zn"], "positions_angstrom": [[-7.988, 1.5, 5.5], [-7.988, 5.534, 5.5], [-8.776, 3.485, 5.869], [-8.776, 7.52, 5.869], [-9.63, 1.512, 5.984], [-9.63, 5.547, 5.984], [-5.334, 2.608, 6.213], [-5.334, 6.643, 6.213], [-6.236, 0.641, 6.396], [-6.236, 4.676, 6.396], [-7.038, 2.615, 6.495], [-7.038, 6.65, 6.495], [-2.745, 1.476, 6.889], [-2.745, 5.511, 6.889], [-3.625, 3.441, 7.104], [-3.625, 7.476, 7.104], [-4.446, 1.464, 7.191], [-4.446, 5.499, 7.191], [-0.1, 2.601, 7.428], [-0.1, 6.636, 7.428], [-1.004, 0.619, 7.597], [-1.004, 4.654, 7.597], [-1.827, 2.602, 7.948], [-1.827, 6.637, 7.948], [-7.137, 1.472, 8.132], [-7.137, 5.507, 8.132], [-7.993, 3.432, 8.489], [-7.993, 7.467, 8.489], [-8.879, 1.478, 8.654], [-8.879, 5.513, 8.654], [-4.507, 2.572, 8.816], [-4.507, 6.607, 8.816], [-5.375, 0.616, 9.084], [-5.375, 4.651, 9.084], [-6.242, 2.572, 9.351], [-6.242, 6.607, 9.351], [-1.871, 1.463, 9.499], [-1.871, 5.498, 9.499], [-2.726, 3.416, 9.851], [-2.719, 7.449, 9.841], [-3.608, 1.464, 10.051], [-3.61, 5.488, 10.062], [-8.955, 2.559, 10.188], [-8.926, 6.587, 10.205], [-0.131, 0.594, 10.391], [-0.121, 4.629, 10.354], [-0.986, 2.55, 10.765], [-0.964, 6.575, 10.733], [-6.288, 1.439, 10.864], [-6.288, 5.461, 10.884], [-7.144, 3.402, 11.16], [-7.129, 7.421, 11.221], [-8.028, 1.421, 11.363], [-8.027, 5.471, 11.423], [-3.636, 2.506, 11.669], [-3.61, 6.565, 11.645], [-4.542, 0.552, 11.752], [-4.545, 4.619, 11.886], [-5.367, 2.536, 11.993], [-5.337, 6.594, 11.926], [-1.086, 1.398, 12.297], [-1.029, 5.4, 12.246], [-1.919, 3.363, 12.631], [-1.807, 7.391, 12.592], [-2.816, 1.358, 12.864], [-2.734, 5.445, 12.738], [-8.15, 2.478, 12.824], [-8.054, 6.482, 13.007], [-8.973, 0.484, 13.033], [-8.999, 4.487, 13.027], [-0.117, 2.449, 13.421], [-0.06, 6.499, 13.324], [-16.026, 8.87, 13.602], [-17.772, 10.205, 15.054], [-10.504, 8.715, 15.078], [-12.712, 10.302, 14.92], [-16.005, 11.686, 13.73], [-17.578, 13.005, 15.268], [-10.474, 11.828, 15.108], [-13.544, 12.614, 14.488], [-15.56, 14.261, 14.191], [-17.645, 7.514, 15.176], [-11.532, 14.316, 14.954], [-13.591, 7.988, 14.31], [-13.707, 8.932, 16.932], [-15.998, 10.306, 16.954], [-18.455, 8.889, 17.216], [-11.27, 10.259, 17.121], [-13.706, 11.618, 16.93], [-15.878, 13.001, 17.133], [-18.504, 11.592, 17.197], [-11.374, 12.998, 17.16], [-13.759, 14.403, 16.426], [-15.95, 7.616, 17.123], [-18.558, 14.296, 17.2], [-11.338, 7.558, 17.2], [-15.285, 8.931, 19.325], [-17.71, 10.276, 19.325], [-10.435, 8.931, 19.325], [-12.86, 10.276, 19.325], [-15.285, 11.62, 19.325], [-17.71, 12.965, 19.325], [-10.435, 11.62, 19.325], [-12.86, 12.965, 19.325], [-15.285, 14.31, 19.325], [-17.71, 7.586, 19.325], [-10.435, 14.31, 19.325], [-12.86, 7.586, 19.325], [-13.668, 8.931, 21.695], [-16.093, 10.276, 21.695], [-18.518, 8.931, 21.695], [-11.243, 10.276, 21.695], [-13.668, 11.62, 21.695], [-16.093, 12.965, 21.695], [-18.518, 11.62, 21.695], [-11.243, 12.965, 21.695], [-13.668, 14.31, 21.695], [-16.093, 7.586, 21.695], [-18.518, 14.31, 21.695], [-11.243, 7.586, 21.695]]}, "structure_relaxed_by_DFT": {"cell_angstrom": [[0.0, 8.07, 0.0], [-9.7, 0.0, 0.0], [0.0, 0.0, 27.195]], "elements": ["B", "B", "Ru", "Ru", "B", "B", "B", "B", "Ru", "Ru", "B", "B", "B", "B", "Ru", "Ru", "B", "B", "B", "B", "Ru", "Ru", "B", "B", "B", "B", "Ru", "Ru", "B", "B", "B", "B", "Ru", "Ru", "B", "B", "B", "B", "Ru", "Ru", "B", "B", "B", "B", "Ru", "Ru", "B", "B", "B", "B", "Ru", "Ru", "B", "B", "B", "B", "Ru", "Ru", "B", "B", "B", "B", "Ru", "Ru", "B", "B", "B", "B", "Ru", "Ru", "B", "B", "Zn", "Zn", "Zn", "Zn", "Zn", "Zn", "Zn", "Zn", "Zn", "Zn", "Zn", "Zn", "Zn", "Zn", "Zn", "Zn", "Zn", "Zn", "Zn", "Zn", "Zn", "Zn", "Zn", "Zn", "Zn", "Zn", "Zn", "Zn", "Zn", "Zn", "Zn", "Zn", "Zn", "Zn", "Zn", "Zn", "Zn", "Zn", "Zn", "Zn", "Zn", "Zn", "Zn", "Zn", "Zn", "Zn", "Zn", "Zn"], "positions_angstrom": [[-7.988, 1.5, 5.5], [-7.988, 5.534, 5.5], [-8.776, 3.485, 5.869], [-8.776, 7.52, 5.869], [-9.63, 1.512, 5.984], [-9.63, 5.547, 5.984], [-5.334, 2.608, 6.213], [-5.334, 6.643, 6.213], [-6.236, 0.641, 6.396], [-6.236, 4.676, 6.396], [-7.038, 2.615, 6.495], [-7.038, 6.65, 6.495], [-2.745, 1.476, 6.889], [-2.745, 5.511, 6.889], [-3.625, 3.441, 7.104], [-3.625, 7.476, 7.104], [-4.446, 1.464, 7.191], [-4.446, 5.499, 7.191], [-0.1, 2.601, 7.428], [-0.1, 6.636, 7.428], [-1.004, 0.619, 7.597], [-1.004, 4.654, 7.597], [-1.827, 2.602, 7.948], [-1.827, 6.637, 7.948], [-7.137, 1.472, 8.132], [-7.137, 5.507, 8.132], [-7.993, 3.432, 8.489], [-7.993, 7.467, 8.489], [-8.879, 1.478, 8.654], [-8.879, 5.513, 8.654], [-4.507, 2.572, 8.816], [-4.507, 6.607, 8.816], [-5.375, 0.616, 9.084], [-5.375, 4.651, 9.084], [-6.242, 2.572, 9.351], [-6.242, 6.607, 9.351], [-1.871, 1.463, 9.499], [-1.871, 5.498, 9.499], [-2.728, 3.425, 9.819], [-2.727, 7.462, 9.803], [-3.609, 1.472, 10.043], [-3.611, 5.508, 10.05], [-8.944, 2.551, 10.183], [-8.916, 6.586, 10.197], [-0.126, 0.593, 10.398], [-0.119, 4.627, 10.369], [-0.985, 2.55, 10.748], [-0.965, 6.583, 10.698], [-6.276, 1.46, 10.869], [-6.271, 5.485, 10.886], [-7.146, 3.42, 11.147], [-7.118, 7.439, 11.216], [-8.012, 1.438, 11.367], [-8.007, 5.495, 11.42], [-3.651, 2.533, 11.652], [-3.629, 6.588, 11.64], [-4.53, 0.583, 11.772], [-4.509, 4.64, 11.835], [-5.377, 2.553, 12.084], [-5.358, 6.602, 12.04], [-1.059, 1.427, 12.299], [-1.04, 5.426, 12.224], [-1.885, 3.397, 12.554], [-1.795, 7.425, 12.507], [-2.788, 1.402, 12.827], [-2.747, 5.483, 12.772], [-8.147, 2.539, 12.834], [-8.089, 6.533, 13.003], [-8.932, 0.542, 13.042], [-9.004, 4.558, 13.023], [-0.1, 2.487, 13.465], [-0.09, 6.545, 13.332], [-15.928, 9.005, 13.704], [-17.601, 10.328, 15.102], [-10.33, 8.944, 15.154], [-12.69, 10.346, 14.884], [-15.937, 11.775, 13.747], [-17.525, 13.098, 15.214], [-10.461, 11.856, 15.087], [-13.519, 12.685, 14.498], [-15.467, 14.406, 14.455], [-17.584, 7.608, 15.18], [-11.504, 14.357, 14.901], [-13.495, 8.017, 14.315], [-13.576, 8.978, 16.925], [-15.879, 10.337, 17.033], [-18.327, 8.986, 17.203], [-11.195, 10.355, 17.116], [-13.576, 11.685, 16.938], [-15.794, 13.018, 17.048], [-18.41, 11.672, 17.161], [-11.211, 13.085, 17.119], [-13.57, 14.411, 16.657], [-15.848, 7.654, 17.062], [-18.479, 14.376, 17.168], [-11.185, 7.636, 17.13], [-15.174, 8.986, 19.28], [-17.599, 10.331, 19.28], [-10.324, 8.986, 19.28], [-12.749, 10.331, 19.28], [-15.174, 11.676, 19.28], [-17.599, 13.021, 19.28], [-10.324, 11.676, 19.28], [-12.749, 13.021, 19.28], [-15.174, 14.366, 19.28], [-17.599, 7.642, 19.28], [-10.324, 14.366, 19.28], [-12.749, 7.642, 19.28], [-13.558, 8.986, 21.65], [-15.983, 10.331, 21.65], [-18.408, 8.986, 21.65], [-11.133, 10.331, 21.65], [-13.558, 11.676, 21.65], [-15.983, 13.021, 21.65], [-18.408, 11.676, 21.65], [-11.133, 13.021, 21.65], [-13.558, 14.366, 21.65], [-15.983, 7.642, 21.65], [-18.408, 14.366, 21.65], [-11.133, 7.642, 21.65]]}, "work_of_adhesion_is_capped": "The calculated work to part is larger than the metal's own work of cohesion, so the work of adhesion is the latter. The work to part is the interface's, and a margin of under about 0.1 J/m² doesn't settle which would break first.", "notes_on_the_results": {"warnings": ["To fit the cell, the film's area is enlarged by over 5%. The metal's surface energy is that strained film's. The comparison with measurements used unstrained ones, so it doesn't test this one.", "The work to part, the contact angle and any cap on the work of adhesion are the strained film's too. A thick film or a drop would shed the strain, and its values would need a less strained cell."]}, "run_times": ["search of a film's placings with PET-MAD (120 atoms): 108 s on 16 vCPUs (AMD EPYC).", "r²SCAN+rVV10 relaxation of a slab, 5 runs (48 to 120 atoms): 21 to 320 s each on 16 vCPUs (AMD EPYC, Intel Xeon).", "r²SCAN+rVV10 relaxation of a metal's crystal and slab, 4 runs (2 atoms): 11 to 93 s each on 16 vCPUs (AMD EPYC, Intel Xeon)."]}